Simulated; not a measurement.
{"formula": "Y3RuIr2In2Sn", "space_group": "Amm2", "property": "orbital make-up of the electronic states", "method": {"name": "r²SCAN, with Löwdin's projections of the states", "program": "our DFT code", "known_error": "In our tests on 61 crystals, our DFT code and VASP agreed within 0.05 eV on a centre and 1 point on a share nine times in ten, but another choice of orbitals often changes a share by 10 to 60% of itself, and typically moves a centre by 0.1 eV, or by 0.3 for an early metal's d and 0.7 for a metal's p."}, "notes": ["Our DFT code projects the states on free atoms' orbitals, made orthogonal by Löwdin's method, and our own script averages over energy, so counts and shares are approximate.", "A shell's centre is the mean energy of the middle 80% of its filled states, over all its element's atoms, and its marks are the means around their 10% and 90% points. Its count includes its share of the bonds, so a formally empty shell has one too.", "Energies are from the Fermi level, and states are counted down to −12 eV, or −17 for Y 4d, In 5s, In 5p, Sn 5s and Sn 5p. A shell may have gaps between its marks, so its centre is a mean and needn't be a level. Weight in a distant band can pull a mark far out, and the centre too.", "Densities of states are of both spins, and are converged to about 5%, except beside narrow peaks and in dips. Those at the Fermi level are averaged over about 0.1 eV, so beside a steep edge they take in its tail.", "The rest of the states lies in shells that aren't named, such as most elements' outer s, or in no orbital, as between the atoms. Most metals' empty p shells aren't projected on, so their neighbours' counts and shares take in part of that weight.", "The d shell of Y is wide enough to take in part of the neighbours' states, so its weight in the filled states and at the Fermi level can be too high.", "These states are calculated without spin–orbit coupling, which would split In 5p, Ir 5d and Sn 5p."], "structure": {"cell": {"a": 3.894, "b": 13.029, "c": 7.501}, "sites": [["Y", "2a", 0, 0, 0], ["Y", "4d", 0, 0.2035, 0.3853], ["Ru", "2a", 0, 0, 0.5781], ["Ir", "4e", 0.5, 0.1661, 0.0923], ["In", "4e", 0.5, 0.1277, 0.7192], ["Sn", "2b", 0.5, 0, 0.3328]], "relaxed_in": "r²SCAN", "starting_structure": "a calculated one from the Open Quantum Materials Database"}, "values": {"filled_shells": {"Y 4d": {"electrons_per_atom": 2.0, "centre_eV": -2.58, "lower_mark_eV": -5.7, "upper_mark_eV": -0.5}, "Ru 4d": {"electrons_per_atom": 7.6, "centre_eV": -1.74, "lower_mark_eV": -3.7, "upper_mark_eV": -0.6}, "Ir 5d": {"electrons_per_atom": 8.2, "centre_eV": -2.35, "lower_mark_eV": -3.5, "upper_mark_eV": -1.3}, "In 5s": {"electrons_per_atom": 1.1, "centre_eV": -6.02, "lower_mark_eV": -7.6, "upper_mark_eV": -2.2}, "In 5p": {"electrons_per_atom": 2.1, "centre_eV": -2.75, "lower_mark_eV": -5.7, "upper_mark_eV": -0.4}, "Sn 5s": {"electrons_per_atom": 1.3, "centre_eV": -8.04, "lower_mark_eV": -9.1, "upper_mark_eV": -3.8}, "Sn 5p": {"electrons_per_atom": 2.7, "centre_eV": -3.2, "lower_mark_eV": -5.3, "upper_mark_eV": -0.6}}, "states_at_the_fermi_level_per_eV_per_atom": 0.67, "mean_states_per_eV_per_atom_in_ranges_from_the_fermi_level": {"−1.5 to 0 eV": 0.71, "−0.3 to 0 eV": 0.62, "0 to 0.3 eV": 0.77, "0 to 1.5 eV": 0.5}, "shares_at_the_fermi_level_percent": {"Y 4d": 32, "In 5p": 19, "Ru 4d": 17, "Ir 5d": 13, "Sn 5p": 8, "In 5s": 1, "Sn 5s": 1, "the rest": 8}, "states_at_the_fermi_level_per_eV_per_atom_of_its_element": {"Y 4d": 0.64, "Ru 4d": 1.01, "Ir 5d": 0.4, "In 5s": 0.044, "In 5p": 0.58, "Sn 5s": 0.042, "Sn 5p": 0.5}}, "ground_state": {"method": "r²SCAN", "program": "our DFT code", "energy_above_hull_meV_per_atom": 19, "magnetic_order": "none"}, "notes_on_the_results": {"notes": ["Within 1.5 eV of the Fermi level the density of states, per eV and atom and averaged over about 0.1 eV, is highest (1.32) at −1.30 eV. Within 1.5 eV of the Fermi level it is lowest (0.19) at +1.40 eV."]}, "run_times": {"this_property": ["Our DFT code, r²SCAN single point with density of states (9 atoms, 324 k-points, 1,700-point k-mesh for the density of states): 46 s on 16 vCPUs (AMD EPYC)."]}}